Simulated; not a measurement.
{"material": "amorphous Al₂Ca₂O₅ on GaN", "family": "amorphous insulators on GaN and silicon carbide", "design": {"channel": "GaN", "host": "Al", "guest": "Ca", "share": 0.5, "nitrogen": 0}, "what": "one periodic stack of amorphous Al₂Ca₂O₅ and GaN(0001), with two interfaces", "formula": "Al28Ca28Ga120H18N120O79", "method": "Quenched from the melt with the learned potential PET-MAD, and partly relaxed in r²SCAN with the channel's inner planes held. The barriers use this stack's line-up, HSE06 edges for the channel, and dielectric-dependent PBE0 edges for the vibrating glass. The channel is two mirrored halves, whose backs are capped with hydrogen and face each other across a gap.", "check_against_measurements": {"summary": "Barriers for holes were compared with 18 photoemission values from three groups, mostly of simple oxides on GaN. A change of insulator within one group's values was 0.63 eV off, against 1.03 eV for predicting no change, but among the metal oxides alone it was hardly better than predicting no change. Barriers for electrons failed the same check (1.6 eV off, no better than no change), and oxynitrides, the interface's own dipole and the other properties are unchecked.", "properties": {"barrier for holes": {"bar": "missed, with an error in a change of 0.63 eV, where 0.5 was allowed and predicting no change gives 1.03", "least_change_taken_as_resolved": "0.65 eV"}}, "failed": {"barrier for electrons": "an error in a change of 1.63 eV, against a bar of 0.50 and 1.60 for predicting no change"}}, "known_limit": "Against 12 measured cases on GaN and SiC, ten of this method's conduction edges were within about 0.8 eV, as often high as low. MgO's was about 3 eV too low, and that of an oxide of Al and Ti 1.5 eV too high. So a change in the barrier for electrons between insulators was no better than predicting none.", "caveats": ["By our own rule, a cell is partly crystallised if its cations' strongest Bragg peak is over half a perfect crystal's. Glassy ones have 0.15 to 0.4 of it, and some lie between.", "The hybrid's gaps of these glasses can miss those of real films by about 2 eV either way. Silica's is 9.9 eV against a measured 8.9 (Afanas'ev and Stesmans, 2000), and MgO's barriers on GaN are 2.3 eV for holes and 0.1 for electrons, against a measured 1.2 and 2.8 (Supardan and colleagues, 2019)."], "against_photoemission": "This very pair wasn't compared. In the check's Al₂O₃ on GaN, the insulator's conduction edge over the channel's valence edge is 0.13 eV above the median of 3 series of measurements (whose values span 0.8 eV), and the barrier for holes is within 0.1 eV of the median of 2 series of measurements (whose values span 0.8 eV). In the check's Al₀.₆₄Ti₀.₃₆O₁.₆₈ on GaN, the insulator's conduction edge over the channel's valence edge is 1.55 eV above one group's measured value, and the barrier for holes is 0.66 eV above one group's measured value. This design may miss by another amount.", "quench_ps": 13.8, "partly_crystallised": false, "strongest_bragg_peak_of_the_cations": 0.254, "barriers_ev": {"electrons": 1.536, "holes": 1.66}, "r2scan_gap_at_one_k_point_ev": 2.295, "largest_force_left_ev_angstrom": 0.055, "structure_from_learned_potential": {"lattice_angstrom": [[9.567, 5.524, 0.0], [-9.567, 5.524, 0.0], [0.0, 0.0, 50.503]], "sites_fractional": [["Ga", 0.0012, 0.5033, 0.5558], ["Ga", 0.1659, 0.8383, 0.5573], ["Ga", 0.9893, 0.0063, 0.5567], ["Ga", 0.1679, 0.3364, 0.556], ["Ga", 0.3336, 0.6694, 0.5553], ["Ga", 0.3329, 0.1675, 0.5545], ["Ga", 0.5, 0.4996, 0.5557], ["Ga", 0.6612, 0.8285, 0.5536], ["Ga", 0.4988, 0.0075, 0.5553], ["Ga", 0.6701, 0.3388, 0.5541], ["Ga", 0.8335, 0.6725, 0.5568], ["Ga", 0.8384, 0.1802, 0.554], ["N", 0.1677, 0.6706, 0.5438], ["N", 0.332, 0.0012, 0.5424], ["N", 0.1649, 0.169, 0.5437], ["N", 0.3346, 0.5038, 0.5432], ["N", 0.4953, 0.8377, 0.5431], ["N", 0.5014, 0.3362, 0.5424], ["N", 0.6646, 0.665, 0.542], ["N", 0.8235, 0.0033, 0.5423], ["N", 0.6659, 0.1704, 0.5421], ["N", 0.8367, 0.5055, 0.5431], ["N", 0.0001, 0.8414, 0.5438], ["N", 0.0064, 0.3407, 0.5417], ["Ga", 0.1668, 0.6674, 0.5046], ["Ga", 0.3328, 0.9995, 0.5041], ["Ga", 0.1659, 0.1666, 0.5046], ["Ga", 0.3335, 0.5004, 0.5043], ["Ga", 0.4991, 0.8341, 0.5041], ["Ga", 0.5003, 0.3339, 0.5039], ["Ga", 0.6668, 0.6659, 0.5039], ["Ga", 0.8324, 0.0004, 0.504], ["Ga", 0.6664, 0.1667, 0.5038], ["Ga", 0.8342, 0.5013, 0.5043], ["Ga", 0.0002, 0.8346, 0.5051], ["Ga", 0.0013, 0.3346, 0.5037], ["N", 0.0, 0.5, 0.4915], ["N", 0.1667, 0.8333, 0.4915], ["N", 0.0, 0.0, 0.4915], ["N", 0.1667, 0.3333, 0.4915], ["N", 0.3333, 0.6667, 0.4915], ["N", 0.3333, 0.1667, 0.4915], ["N", 0.5, 0.5, 0.4915], ["N", 0.6667, 0.8333, 0.4915], ["N", 0.5, 0.0, 0.4915], ["N", 0.6667, 0.3333, 0.4915], ["N", 0.8333, 0.6667, 0.4915], ["N", 0.8333, 0.1667, 0.4915], ["Ga", 0.0, 0.5, 0.4527], ["Ga", 0.1667, 0.8333, 0.4527], ["Ga", 0.0, 0.0, 0.4527], ["Ga", 0.1667, 0.3333, 0.4527], ["Ga", 0.3333, 0.6667, 0.4527], ["Ga", 0.3333, 0.1667, 0.4527], ["Ga", 0.5, 0.5, 0.4527], ["Ga", 0.6667, 0.8333, 0.4527], ["Ga", 0.5, 0.0, 0.4527], ["Ga", 0.6667, 0.3333, 0.4527], ["Ga", 0.8333, 0.6667, 0.4527], ["Ga", 0.8333, 0.1667, 0.4527], ["N", 0.1667, 0.6667, 0.44], ["N", 0.3333, 1.0, 0.44], ["N", 0.1667, 0.1667, 0.44], ["N", 0.3333, 0.5, 0.44], ["N", 0.5, 0.8333, 0.44], ["N", 0.5, 0.3333, 0.44], ["N", 0.6667, 0.6667, 0.44], ["N", 0.8333, 1.0, 0.44], ["N", 0.6667, 0.1667, 0.44], ["N", 0.8333, 0.5, 0.44], ["N", 0.0, 0.8333, 0.44], ["N", 1.0, 0.3333, 0.44], ["Ga", 0.1667, 0.6667, 0.4013], ["Ga", 0.3333, 1.0, 0.4013], ["Ga", 0.1667, 0.1667, 0.4013], ["Ga", 0.3333, 0.5, 0.4013], ["Ga", 0.5, 0.8333, 0.4013], ["Ga", 0.5, 0.3333, 0.4013], ["Ga", 0.6667, 0.6667, 0.4013], ["Ga", 0.8333, 1.0, 0.4013], ["Ga", 0.6667, 0.1667, 0.4013], ["Ga", 0.8333, 0.5, 0.4013], ["Ga", 0.0, 0.8333, 0.4013], ["Ga", 1.0, 0.3333, 0.4013], ["N", 0.0, 0.5, 0.3886], ["N", 0.1667, 0.8333, 0.3886], ["N", 0.0, 0.0, 0.3886], ["N", 0.1667, 0.3333, 0.3886], ["N", 0.3333, 0.6667, 0.3886], ["N", 0.3333, 0.1667, 0.3886], ["N", 0.5, 0.5, 0.3886], ["N", 0.6667, 0.8333, 0.3886], ["N", 0.5, 0.0, 0.3886], ["N", 0.6667, 0.3333, 0.3886], ["N", 0.8333, 0.6667, 0.3886], ["N", 0.8333, 0.1667, 0.3886], ["Ga", 0.0, 0.5, 0.3499], ["Ga", 0.1667, 0.8333, 0.3499], ["Ga", 0.0, 0.0, 0.3499], ["Ga", 0.1667, 0.3333, 0.3499], ["Ga", 0.3333, 0.6667, 0.3499], ["Ga", 0.3333, 0.1667, 0.3499], ["Ga", 0.5, 0.5, 0.3499], ["Ga", 0.6667, 0.8333, 0.3499], ["Ga", 0.5, 0.0, 0.3499], ["Ga", 0.6667, 0.3333, 0.3499], ["Ga", 0.8333, 0.6667, 0.3499], ["Ga", 0.8333, 0.1667, 0.3499], ["N", 0.1667, 0.6667, 0.3372], ["N", 0.3333, 1.0, 0.3372], ["N", 0.1667, 0.1667, 0.3372], ["N", 0.3333, 0.5, 0.3372], ["N", 0.5, 0.8333, 0.3372], ["N", 0.5, 0.3333, 0.3372], ["N", 0.6667, 0.6667, 0.3372], ["N", 0.8333, 1.0, 0.3372], ["N", 0.6667, 0.1667, 0.3372], ["N", 0.8333, 0.5, 0.3372], ["N", 0.0, 0.8333, 0.3372], ["N", 1.0, 0.3333, 0.3372], ["H", 0.3333, 1.0, 0.317], ["H", 0.1667, 0.1667, 0.317], ["H", 0.3333, 0.5, 0.317], ["H", 0.5, 0.8333, 0.317], ["H", 0.6667, 0.6667, 0.317], ["H", 0.6667, 0.1667, 0.317], ["H", 0.8333, 0.5, 0.317], ["H", 0.0, 0.8333, 0.317], ["H", 1.0, 0.3333, 0.317], ["Ga", 0.0016, 0.5015, 0.001], ["Ga", 0.1684, 0.8326, 0.0004], ["Ga", 0.0017, 0.9988, 0.0007], ["Ga", 0.1679, 0.3331, 0.9997], ["Ga", 0.3324, 0.6646, 0.0005], ["Ga", 0.335, 0.1668, 0.9968], ["Ga", 0.5022, 0.5041, 0.998], ["Ga", 0.6679, 0.8364, 0.9995], ["Ga", 0.5001, 0.0015, 0.9994], ["Ga", 0.671, 0.3352, 0.9998], ["Ga", 0.8347, 0.6644, 0.0009], ["Ga", 0.8351, 0.1688, 0.0024], ["N", 0.1673, 0.6668, 0.0136], ["N", 0.3347, 0.0022, 0.0119], ["N", 0.1699, 0.1662, 0.0122], ["N", 0.3329, 0.4985, 0.0127], ["N", 0.5002, 0.8339, 0.0122], ["N", 0.5012, 0.3343, 0.0109], ["N", 0.669, 0.6703, 0.0121], ["N", 0.835, 0.9999, 0.0133], ["N", 0.6672, 0.1674, 0.0131], ["N", 0.8349, 0.4993, 0.0138], ["N", 0.0014, 0.8331, 0.0128], ["N", 0.0024, 0.3354, 0.0129], ["Ga", 0.1669, 0.6668, 0.0517], ["Ga", 0.3338, 0.0011, 0.0508], ["Ga", 0.168, 0.1668, 0.0509], ["Ga", 0.3335, 0.4996, 0.0511], ["Ga", 0.5002, 0.8336, 0.0511], ["Ga", 0.4997, 0.3333, 0.0502], ["Ga", 0.6665, 0.6669, 0.0509], ["Ga", 0.8334, 0.9992, 0.0517], ["Ga", 0.6663, 0.1669, 0.0516], ["Ga", 0.8334, 0.4996, 0.0518], ["Ga", 0.0003, 0.8333, 0.0515], ["Ga", 0.0011, 0.3341, 0.0516], ["N", 0.0, 0.5, 0.0641], ["N", 0.1667, 0.8333, 0.0641], ["N", 0.0, 0.0, 0.0641], ["N", 0.1667, 0.3333, 0.0641], ["N", 0.3333, 0.6667, 0.0641], ["N", 0.3333, 0.1667, 0.0641], ["N", 0.5, 0.5, 0.0641], ["N", 0.6667, 0.8333, 0.0641], ["N", 0.5, 0.0, 0.0641], ["N", 0.6667, 0.3333, 0.0641], ["N", 0.8333, 0.6667, 0.0641], ["N", 0.8333, 0.1667, 0.0641], ["Ga", 0.0, 0.5, 0.1029], ["Ga", 0.1667, 0.8333, 0.1029], ["Ga", 0.0, 0.0, 0.1029], ["Ga", 0.1667, 0.3333, 0.1029], ["Ga", 0.3333, 0.6667, 0.1029], ["Ga", 0.3333, 0.1667, 0.1029], ["Ga", 0.5, 0.5, 0.1029], ["Ga", 0.6667, 0.8333, 0.1029], ["Ga", 0.5, 0.0, 0.1029], ["Ga", 0.6667, 0.3333, 0.1029], ["Ga", 0.8333, 0.6667, 0.1029], ["Ga", 0.8333, 0.1667, 0.1029], ["N", 0.1667, 0.6667, 0.1155], ["N", 0.3333, 1.0, 0.1155], ["N", 0.1667, 0.1667, 0.1155], ["N", 0.3333, 0.5, 0.1155], ["N", 0.5, 0.8333, 0.1155], ["N", 0.5, 0.3333, 0.1155], ["N", 0.6667, 0.6667, 0.1155], ["N", 0.8333, 1.0, 0.1155], ["N", 0.6667, 0.1667, 0.1155], ["N", 0.8333, 0.5, 0.1155], ["N", 0.0, 0.8333, 0.1155], ["N", 1.0, 0.3333, 0.1155], ["Ga", 0.1667, 0.6667, 0.1543], ["Ga", 0.3333, 1.0, 0.1543], ["Ga", 0.1667, 0.1667, 0.1543], ["Ga", 0.3333, 0.5, 0.1543], ["Ga", 0.5, 0.8333, 0.1543], ["Ga", 0.5, 0.3333, 0.1543], ["Ga", 0.6667, 0.6667, 0.1543], ["Ga", 0.8333, 1.0, 0.1543], ["Ga", 0.6667, 0.1667, 0.1543], ["Ga", 0.8333, 0.5, 0.1543], ["Ga", 0.0, 0.8333, 0.1543], ["Ga", 1.0, 0.3333, 0.1543], ["N", 0.0, 0.5, 0.167], ["N", 0.1667, 0.8333, 0.167], ["N", 0.0, 0.0, 0.167], ["N", 0.1667, 0.3333, 0.167], ["N", 0.3333, 0.6667, 0.167], ["N", 0.3333, 0.1667, 0.167], ["N", 0.5, 0.5, 0.167], ["N", 0.6667, 0.8333, 0.167], ["N", 0.5, 0.0, 0.167], ["N", 0.6667, 0.3333, 0.167], ["N", 0.8333, 0.6667, 0.167], ["N", 0.8333, 0.1667, 0.167], ["Ga", 0.0, 0.5, 0.2057], ["Ga", 0.1667, 0.8333, 0.2057], ["Ga", 0.0, 0.0, 0.2057], ["Ga", 0.1667, 0.3333, 0.2057], ["Ga", 0.3333, 0.6667, 0.2057], ["Ga", 0.3333, 0.1667, 0.2057], ["Ga", 0.5, 0.5, 0.2057], ["Ga", 0.6667, 0.8333, 0.2057], ["Ga", 0.5, 0.0, 0.2057], ["Ga", 0.6667, 0.3333, 0.2057], ["Ga", 0.8333, 0.6667, 0.2057], ["Ga", 0.8333, 0.1667, 0.2057], ["N", 0.1667, 0.6667, 0.2184], ["N", 0.3333, 1.0, 0.2184], ["N", 0.1667, 0.1667, 0.2184], ["N", 0.3333, 0.5, 0.2184], ["N", 0.5, 0.8333, 0.2184], ["N", 0.5, 0.3333, 0.2184], ["N", 0.6667, 0.6667, 0.2184], ["N", 0.8333, 1.0, 0.2184], ["N", 0.6667, 0.1667, 0.2184], ["N", 0.8333, 0.5, 0.2184], ["N", 0.0, 0.8333, 0.2184], ["N", 1.0, 0.3333, 0.2184], ["H", 0.3333, 1.0, 0.2386], ["H", 0.1667, 0.1667, 0.2386], ["H", 0.3333, 0.5, 0.2386], ["H", 0.5, 0.8333, 0.2386], ["H", 0.6667, 0.6667, 0.2386], ["H", 0.6667, 0.1667, 0.2386], ["H", 0.8333, 0.5, 0.2386], ["H", 0.0, 0.8333, 0.2386], ["H", 1.0, 0.3333, 0.2386], ["O", 0.2502, 0.1123, 0.7358], ["O", 0.8831, 0.8392, 0.6506], ["O", 0.8258, 0.323, 0.7211], ["O", 0.8494, 0.2225, 0.5896], ["Ca", 0.4283, 0.6292, 0.6822], ["O", 0.1749, 0.8418, 0.5931], ["Al", 0.1662, 0.6854, 0.7716], ["O", 0.5449, 0.0542, 0.7367], ["O", 0.3729, 0.5159, 0.9062], ["O", 0.5184, 0.3631, 0.9109], ["O", 0.3361, 0.7906, 0.7558], ["Ca", 0.8901, 0.0287, 0.8289], ["O", 0.013, 0.5886, 0.6823], ["O", 0.8079, 0.7356, 0.7834], ["O", 0.3308, 0.1857, 0.684], ["O", 0.8258, 0.5219, 0.7564], ["O", 0.5029, 0.5436, 0.7162], ["Ca", 0.6987, 0.4036, 0.792], ["Ca", 0.3367, 0.3519, 0.9396], ["Ca", 0.4674, 0.3286, 0.7231], ["O", 0.2083, 0.8861, 0.6958], ["Al", 0.1615, 0.4979, 0.6059], ["O", 0.9754, 0.1306, 0.9185], ["O", 0.1754, 0.3546, 0.5931], ["O", 0.1216, 0.4494, 0.639], ["O", 0.1605, 0.641, 0.8042], ["O", 0.3396, 0.5299, 0.8432], ["O", 0.0216, 0.2191, 0.8038], ["O", 0.859, 0.5192, 0.9157], ["Ca", 0.4843, 0.6864, 0.9389], ["Al", 0.4987, 0.6484, 0.6058], ["O", 0.6168, 0.8254, 0.7386], ["Al", 0.5045, 0.5449, 0.8371], ["O", 0.6849, 0.0595, 0.9179], ["Ca", 0.3729, 0.0542, 0.7645], ["Al", 0.3405, 0.872, 0.678], ["O", 0.9933, 0.811, 0.9078], ["Al", 0.4847, 0.8732, 0.7339], ["Ca", 0.7615, 0.4674, 0.8713], ["O", 0.5007, 0.4335, 0.8116], ["Al", 0.8442, 0.5038, 0.9505], ["Al", 0.5149, 0.1908, 0.6046], ["O", 0.0852, 0.5217, 0.7516], ["O", 0.9223, 0.1118, 0.665], ["Al", 0.8257, 0.0752, 0.9006], ["O", 0.6567, 0.6924, 0.9101], ["Ca", 0.82, 0.7923, 0.9402], ["O", 0.8411, 0.1522, 0.9654], ["Al", 0.3951, 0.3152, 0.7872], ["O", 0.8362, 0.4715, 0.6345], ["Ca", 0.9997, 0.1981, 0.6204], ["O", 0.1423, 0.3024, 0.9635], ["Al", 0.8901, 0.7, 0.7572], ["O", 0.2769, 0.7245, 0.6565], ["Ca", 0.853, 0.0208, 0.7151], ["O", 0.826, 0.6804, 0.592], ["Al", 0.8849, 0.1764, 0.7801], ["Ca", 0.1703, 0.3831, 0.7348], ["O", 0.0173, 0.604, 0.8704], ["O", 0.7066, 0.0812, 0.6931], ["Ca", 0.3377, 0.8544, 0.6182], ["O", 0.0754, 0.7706, 0.7591], ["Al", 0.8946, 0.4132, 0.7506], ["O", 0.3091, 0.6605, 0.9644], ["Al", 0.6622, 0.1774, 0.7141], ["O", 0.7813, 0.211, 0.6373], ["Ca", 0.0454, 0.7075, 0.8319], ["Al", 0.7918, 0.7028, 0.8178], ["O", 0.0367, 0.9915, 0.6946], ["O", 0.9669, 0.1719, 0.7488], ["O", 0.1696, 0.6742, 0.9169], ["Ca", 0.3143, 0.2862, 0.6201], ["Ca", 0.823, 0.38, 0.6734], ["O", 0.8095, 0.5574, 0.827], ["Al", 0.8359, 0.3546, 0.6107], ["O", 0.4865, 0.4953, 0.5928], ["O", 0.5314, 0.0259, 0.9633], ["O", 0.8179, 0.0035, 0.8709], ["O", 0.6408, 0.7134, 0.8257], ["Al", 0.7521, 0.0811, 0.6607], ["O", 0.6714, 0.8645, 0.9618], ["Al", 0.5334, 0.5197, 0.8986], ["Ca", 0.8034, 0.7939, 0.875], ["Ca", 0.1694, 0.6788, 0.7175], ["O", 0.1262, 0.0947, 0.6362], ["O", 0.3652, 0.1775, 0.5901], ["O", 0.6135, 0.7981, 0.589], ["Ca", 0.2403, 0.5625, 0.8803], ["O", 0.2818, 0.3672, 0.7714], ["Ca", 0.9456, 0.7522, 0.689], ["Al", 0.139, 0.5567, 0.6666], ["O", 0.3349, 0.1606, 0.9594], ["Al", 0.6779, 0.0232, 0.952], ["O", 0.0101, 0.4913, 0.5927], ["O", 0.6756, 0.3313, 0.5918], ["Al", 0.1677, 0.6678, 0.9516], ["O", 0.596, 0.2577, 0.6917], ["O", 0.1703, 0.8187, 0.964], ["O", 0.5127, 0.3002, 0.765], ["Al", 0.2114, 0.0463, 0.704], ["O", 0.7616, 0.0127, 0.7927], ["O", 0.9953, 0.001, 0.9633], ["Ca", 0.6836, 0.5192, 0.6187], ["O", 0.8332, 0.3025, 0.7783], ["O", 0.5972, 0.5357, 0.8658], ["O", 0.706, 0.3501, 0.9637], ["Al", 0.0087, 0.0196, 0.6616], ["Al", 0.9926, 0.1552, 0.9526], ["O", 0.29, 0.1368, 0.7955], ["O", 0.3313, 0.6466, 0.5973], ["Al", 0.7038, 0.7952, 0.654], ["Ca", 0.1158, 0.1186, 0.7728], ["O", 0.0057, 0.5235, 0.9637], ["Ca", 0.1942, 0.4454, 0.8066], ["O", 0.6637, 0.922, 0.6439], ["O", 0.5608, 0.6437, 0.6385], ["O", 0.8384, 0.6457, 0.965], ["Ca", 0.6333, 0.7983, 0.7841], ["O", 0.4275, 0.0118, 0.6566], ["O", 0.513, 0.0344, 0.5935], ["O", 0.9285, 0.8405, 0.8354], ["O", 0.5051, 0.2665, 0.6354], ["O", 0.2038, 0.5092, 0.6947], ["Al", 0.4648, 0.1803, 0.6666], ["Al", 0.0169, 0.664, 0.9028], ["Ca", 0.7031, 0.0099, 0.6039], ["Ca", 0.1529, 0.9676, 0.9391], ["O", 0.4935, 0.5252, 0.9629], ["O", 0.6832, 0.7757, 0.688], ["O", 0.9478, 0.0196, 0.5912], ["Ca", 0.0033, 0.8708, 0.6102], ["Al", 0.6524, 0.7057, 0.7203], ["O", 0.4102, 0.8115, 0.7026], ["Ca", 0.538, 0.2088, 0.9375], ["O", 0.8252, 0.7425, 0.7282]]}, "structure_after_r2scan": {"lattice_angstrom": [[9.567, 5.524, 0.0], [-9.567, 5.524, 0.0], [0.0, 0.0, 50.503]], "sites_fractional": [["Ga", 0.0001, 0.5, 0.5561], ["Ga", 0.166, 0.8351, 0.5573], ["Ga", 0.9886, 0.0026, 0.5569], ["Ga", 0.167, 0.3327, 0.5559], ["Ga", 0.3325, 0.6655, 0.5555], ["Ga", 0.3324, 0.1646, 0.5544], ["Ga", 0.4992, 0.496, 0.5556], ["Ga", 0.6604, 0.825, 0.554], ["Ga", 0.498, 0.0038, 0.5554], ["Ga", 0.6689, 0.3351, 0.5544], ["Ga", 0.8326, 0.6687, 0.5568], ["Ga", 0.8375, 0.1765, 0.5543], ["N", 0.1669, 0.6669, 0.544], ["N", 0.3318, 0.9984, 0.5424], ["N", 0.1641, 0.1657, 0.5437], ["N", 0.3338, 0.5007, 0.5432], ["N", 0.4945, 0.8342, 0.5433], ["N", 0.5011, 0.3333, 0.5424], ["N", 0.664, 0.6622, 0.5421], ["N", 0.8227, 0.0001, 0.5425], ["N", 0.6653, 0.1674, 0.5423], ["N", 0.8357, 0.5017, 0.5433], ["N", 0.9997, 0.8383, 0.5439], ["N", 0.0053, 0.3376, 0.542], ["Ga", 0.1666, 0.667, 0.5047], ["Ga", 0.3328, 0.9992, 0.5041], ["Ga", 0.1658, 0.1662, 0.5046], ["Ga", 0.3334, 0.5, 0.5043], ["Ga", 0.499, 0.8337, 0.5042], ["Ga", 0.5004, 0.3338, 0.5039], ["Ga", 0.6668, 0.6657, 0.504], ["Ga", 0.8322, 0.0001, 0.5041], ["Ga", 0.6663, 0.1664, 0.5039], ["Ga", 0.8341, 0.5009, 0.5044], ["Ga", 0.0002, 0.8343, 0.5052], ["Ga", 0.0012, 0.3343, 0.5038], ["N", 0.0, 0.5, 0.4915], ["N", 0.1667, 0.8333, 0.4915], ["N", 0.0, 0.0, 0.4915], ["N", 0.1667, 0.3333, 0.4915], ["N", 0.3333, 0.6667, 0.4915], ["N", 0.3333, 0.1667, 0.4915], ["N", 0.5, 0.5, 0.4915], ["N", 0.6667, 0.8333, 0.4915], ["N", 0.5, 0.0, 0.4915], ["N", 0.6667, 0.3333, 0.4915], ["N", 0.8333, 0.6667, 0.4915], ["N", 0.8333, 0.1667, 0.4915], ["Ga", 0.0, 0.5, 0.4527], ["Ga", 0.1667, 0.8333, 0.4527], ["Ga", 0.0, 0.0, 0.4527], ["Ga", 0.1667, 0.3333, 0.4527], ["Ga", 0.3333, 0.6667, 0.4527], ["Ga", 0.3333, 0.1667, 0.4527], ["Ga", 0.5, 0.5, 0.4527], ["Ga", 0.6667, 0.8333, 0.4527], ["Ga", 0.5, 0.0, 0.4527], ["Ga", 0.6667, 0.3333, 0.4527], ["Ga", 0.8333, 0.6667, 0.4527], ["Ga", 0.8333, 0.1667, 0.4527], ["N", 0.1667, 0.6667, 0.44], ["N", 0.3333, 1.0, 0.44], ["N", 0.1667, 0.1667, 0.44], ["N", 0.3333, 0.5, 0.44], ["N", 0.5, 0.8333, 0.44], ["N", 0.5, 0.3333, 0.44], ["N", 0.6667, 0.6667, 0.44], ["N", 0.8333, 1.0, 0.44], ["N", 0.6667, 0.1667, 0.44], ["N", 0.8333, 0.5, 0.44], ["N", 0.0, 0.8333, 0.44], ["N", 1.0, 0.3333, 0.44], ["Ga", 0.1667, 0.6667, 0.4013], ["Ga", 0.3333, 1.0, 0.4013], ["Ga", 0.1667, 0.1667, 0.4013], ["Ga", 0.3333, 0.5, 0.4013], ["Ga", 0.5, 0.8333, 0.4013], ["Ga", 0.5, 0.3333, 0.4013], ["Ga", 0.6667, 0.6667, 0.4013], ["Ga", 0.8333, 1.0, 0.4013], ["Ga", 0.6667, 0.1667, 0.4013], ["Ga", 0.8333, 0.5, 0.4013], ["Ga", 0.0, 0.8333, 0.4013], ["Ga", 1.0, 0.3333, 0.4013], ["N", 0.0, 0.5, 0.3886], ["N", 0.1667, 0.8333, 0.3886], ["N", 0.0, 0.0, 0.3886], ["N", 0.1667, 0.3333, 0.3886], ["N", 0.3333, 0.6667, 0.3886], ["N", 0.3333, 0.1667, 0.3886], ["N", 0.5, 0.5, 0.3886], ["N", 0.6667, 0.8333, 0.3886], ["N", 0.5, 0.0, 0.3886], ["N", 0.6667, 0.3333, 0.3886], ["N", 0.8333, 0.6667, 0.3886], ["N", 0.8333, 0.1667, 0.3886], ["Ga", 0.0, 0.5, 0.3499], ["Ga", 0.1667, 0.8333, 0.3499], ["Ga", 0.0, 0.0, 0.3499], ["Ga", 0.1667, 0.3333, 0.3499], ["Ga", 0.3333, 0.6667, 0.3499], ["Ga", 0.3333, 0.1667, 0.3499], ["Ga", 0.5, 0.5, 0.3499], ["Ga", 0.6667, 0.8333, 0.3499], ["Ga", 0.5, 0.0, 0.3499], ["Ga", 0.6667, 0.3333, 0.3499], ["Ga", 0.8333, 0.6667, 0.3499], ["Ga", 0.8333, 0.1667, 0.3499], ["N", 0.1667, 0.6667, 0.3372], ["N", 0.3333, 1.0, 0.3372], ["N", 0.1667, 0.1667, 0.3372], ["N", 0.3333, 0.5, 0.3372], ["N", 0.5, 0.8333, 0.3372], ["N", 0.5, 0.3333, 0.3372], ["N", 0.6667, 0.6667, 0.3372], ["N", 0.8333, 1.0, 0.3372], ["N", 0.6667, 0.1667, 0.3372], ["N", 0.8333, 0.5, 0.3372], ["N", 0.0, 0.8333, 0.3372], ["N", 1.0, 0.3333, 0.3372], ["H", 0.3333, 1.0, 0.317], ["H", 0.1667, 0.1667, 0.317], ["H", 0.3333, 0.5, 0.317], ["H", 0.5, 0.8333, 0.317], ["H", 0.6667, 0.6667, 0.317], ["H", 0.6667, 0.1667, 0.317], ["H", 0.8333, 0.5, 0.317], ["H", 0.0, 0.8333, 0.317], ["H", 1.0, 0.3333, 0.317], ["Ga", 0.0018, 0.5004, 0.001], ["Ga", 0.1684, 0.8311, 0.0003], ["Ga", 0.0013, 0.9979, 0.0007], ["Ga", 0.1679, 0.3321, 0.9998], ["Ga", 0.3325, 0.6638, 0.0004], ["Ga", 0.3345, 0.1653, 0.997], ["Ga", 0.5015, 0.5024, 0.9981], ["Ga", 0.6676, 0.8347, 0.9999], ["Ga", 0.5005, 0.0002, 0.9994], ["Ga", 0.6711, 0.3341, 0.0002], ["Ga", 0.8346, 0.6624, 0.0011], ["Ga", 0.8349, 0.1675, 0.0022], ["N", 0.1675, 0.6658, 0.0136], ["N", 0.3348, 0.0006, 0.0118], ["N", 0.1696, 0.165, 0.0123], ["N", 0.3329, 0.4978, 0.0127], ["N", 0.5001, 0.8328, 0.0123], ["N", 0.5012, 0.333, 0.011], ["N", 0.6689, 0.6686, 0.0121], ["N", 0.835, 0.999, 0.0133], ["N", 0.6675, 0.1661, 0.0131], ["N", 0.8355, 0.4981, 0.014], ["N", 0.0016, 0.8322, 0.0126], ["N", 0.0021, 0.3342, 0.0128], ["Ga", 0.1669, 0.6667, 0.0517], ["Ga", 0.3338, 0.0009, 0.0507], ["Ga", 0.1679, 0.1667, 0.0509], ["Ga", 0.3333, 0.4996, 0.0511], ["Ga", 0.4999, 0.8335, 0.0511], ["Ga", 0.4996, 0.3332, 0.0503], ["Ga", 0.6664, 0.6667, 0.051], ["Ga", 0.8334, 0.9993, 0.0517], ["Ga", 0.6663, 0.1667, 0.0515], ["Ga", 0.8335, 0.4995, 0.0519], ["Ga", 0.0004, 0.8332, 0.0514], ["Ga", 0.0009, 0.334, 0.0516], ["N", 0.0, 0.5, 0.0641], ["N", 0.1667, 0.8333, 0.0641], ["N", 0.0, 0.0, 0.0641], ["N", 0.1667, 0.3333, 0.0641], ["N", 0.3333, 0.6667, 0.0641], ["N", 0.3333, 0.1667, 0.0641], ["N", 0.5, 0.5, 0.0641], ["N", 0.6667, 0.8333, 0.0641], ["N", 0.5, 0.0, 0.0641], ["N", 0.6667, 0.3333, 0.0641], ["N", 0.8333, 0.6667, 0.0641], ["N", 0.8333, 0.1667, 0.0641], ["Ga", 0.0, 0.5, 0.1029], ["Ga", 0.1667, 0.8333, 0.1029], ["Ga", 0.0, 0.0, 0.1029], ["Ga", 0.1667, 0.3333, 0.1029], ["Ga", 0.3333, 0.6667, 0.1029], ["Ga", 0.3333, 0.1667, 0.1029], ["Ga", 0.5, 0.5, 0.1029], ["Ga", 0.6667, 0.8333, 0.1029], ["Ga", 0.5, 0.0, 0.1029], ["Ga", 0.6667, 0.3333, 0.1029], ["Ga", 0.8333, 0.6667, 0.1029], ["Ga", 0.8333, 0.1667, 0.1029], ["N", 0.1667, 0.6667, 0.1155], ["N", 0.3333, 1.0, 0.1155], ["N", 0.1667, 0.1667, 0.1155], ["N", 0.3333, 0.5, 0.1155], ["N", 0.5, 0.8333, 0.1155], ["N", 0.5, 0.3333, 0.1155], ["N", 0.6667, 0.6667, 0.1155], ["N", 0.8333, 1.0, 0.1155], ["N", 0.6667, 0.1667, 0.1155], ["N", 0.8333, 0.5, 0.1155], ["N", 0.0, 0.8333, 0.1155], ["N", 1.0, 0.3333, 0.1155], ["Ga", 0.1667, 0.6667, 0.1543], ["Ga", 0.3333, 1.0, 0.1543], ["Ga", 0.1667, 0.1667, 0.1543], ["Ga", 0.3333, 0.5, 0.1543], ["Ga", 0.5, 0.8333, 0.1543], ["Ga", 0.5, 0.3333, 0.1543], ["Ga", 0.6667, 0.6667, 0.1543], ["Ga", 0.8333, 1.0, 0.1543], ["Ga", 0.6667, 0.1667, 0.1543], ["Ga", 0.8333, 0.5, 0.1543], ["Ga", 0.0, 0.8333, 0.1543], ["Ga", 1.0, 0.3333, 0.1543], ["N", 0.0, 0.5, 0.167], ["N", 0.1667, 0.8333, 0.167], ["N", 0.0, 0.0, 0.167], ["N", 0.1667, 0.3333, 0.167], ["N", 0.3333, 0.6667, 0.167], ["N", 0.3333, 0.1667, 0.167], ["N", 0.5, 0.5, 0.167], ["N", 0.6667, 0.8333, 0.167], ["N", 0.5, 0.0, 0.167], ["N", 0.6667, 0.3333, 0.167], ["N", 0.8333, 0.6667, 0.167], ["N", 0.8333, 0.1667, 0.167], ["Ga", 0.0, 0.5, 0.2057], ["Ga", 0.1667, 0.8333, 0.2057], ["Ga", 0.0, 0.0, 0.2057], ["Ga", 0.1667, 0.3333, 0.2057], ["Ga", 0.3333, 0.6667, 0.2057], ["Ga", 0.3333, 0.1667, 0.2057], ["Ga", 0.5, 0.5, 0.2057], ["Ga", 0.6667, 0.8333, 0.2057], ["Ga", 0.5, 0.0, 0.2057], ["Ga", 0.6667, 0.3333, 0.2057], ["Ga", 0.8333, 0.6667, 0.2057], ["Ga", 0.8333, 0.1667, 0.2057], ["N", 0.1667, 0.6667, 0.2184], ["N", 0.3333, 1.0, 0.2184], ["N", 0.1667, 0.1667, 0.2184], ["N", 0.3333, 0.5, 0.2184], ["N", 0.5, 0.8333, 0.2184], ["N", 0.5, 0.3333, 0.2184], ["N", 0.6667, 0.6667, 0.2184], ["N", 0.8333, 1.0, 0.2184], ["N", 0.6667, 0.1667, 0.2184], ["N", 0.8333, 0.5, 0.2184], ["N", 0.0, 0.8333, 0.2184], ["N", 1.0, 0.3333, 0.2184], ["H", 0.3333, 1.0, 0.2386], ["H", 0.1667, 0.1667, 0.2386], ["H", 0.3333, 0.5, 0.2386], ["H", 0.5, 0.8333, 0.2386], ["H", 0.6667, 0.6667, 0.2386], ["H", 0.6667, 0.1667, 0.2386], ["H", 0.8333, 0.5, 0.2386], ["H", 0.0, 0.8333, 0.2386], ["H", 1.0, 0.3333, 0.2386], ["O", 0.2425, 0.0897, 0.7356], ["O", 0.88, 0.8265, 0.6502], ["O", 0.8187, 0.3101, 0.7222], ["O", 0.8474, 0.2139, 0.5901], ["Ca", 0.4266, 0.6109, 0.683], ["O", 0.1763, 0.837, 0.5931], ["Al", 0.1665, 0.664, 0.7717], ["O", 0.5408, 0.0336, 0.7369], ["O", 0.3761, 0.5123, 0.9061], ["O", 0.5129, 0.355, 0.9117], ["O", 0.3368, 0.7689, 0.7561], ["Ca", 0.8953, 0.0127, 0.829], ["O", 0.0109, 0.5713, 0.6826], ["O", 0.8201, 0.7355, 0.7833], ["O", 0.3252, 0.1682, 0.6841], ["O", 0.8246, 0.5057, 0.7594], ["O", 0.5037, 0.5251, 0.7164], ["Ca", 0.6889, 0.3749, 0.7929], ["Ca", 0.3344, 0.3472, 0.9393], ["Ca", 0.4581, 0.3066, 0.7241], ["O", 0.2052, 0.8679, 0.6958], ["Al", 0.1584, 0.4875, 0.6061], ["O", 0.9823, 0.1334, 0.9182], ["O", 0.1729, 0.3454, 0.5931], ["O", 0.1171, 0.4338, 0.639], ["O", 0.1615, 0.6205, 0.8043], ["O", 0.3358, 0.5056, 0.8433], ["O", 0.0215, 0.2004, 0.8034], ["O", 0.8562, 0.5107, 0.9158], ["Ca", 0.4838, 0.6818, 0.9386], ["Al", 0.4958, 0.6394, 0.6059], ["O", 0.6183, 0.8084, 0.7381], ["Al", 0.499, 0.5174, 0.8367], ["O", 0.6866, 0.0395, 0.9176], ["Ca", 0.3604, 0.0235, 0.7637], ["Al", 0.3386, 0.8548, 0.6782], ["O", 0.9917, 0.8038, 0.9084], ["Al", 0.4839, 0.8538, 0.7339], ["Ca", 0.7627, 0.4587, 0.87], ["O", 0.4864, 0.3931, 0.8132], ["Al", 0.8436, 0.499, 0.9506], ["Al", 0.5127, 0.1826, 0.6048], ["O", 0.0817, 0.5008, 0.752], ["O", 0.9195, 0.0974, 0.6652], ["Al", 0.8305, 0.0634, 0.9006], ["O", 0.6587, 0.6843, 0.9101], ["Ca", 0.818, 0.7863, 0.9408], ["O", 0.8403, 0.1474, 0.9651], ["Al", 0.3851, 0.2822, 0.7874], ["O", 0.8305, 0.459, 0.6352], ["Ca", 0.9982, 0.1874, 0.6207], ["O", 0.1422, 0.3004, 0.9638], ["Al", 0.8925, 0.6841, 0.7577], ["O", 0.2741, 0.7084, 0.6566], ["Ca", 0.847, 0.0012, 0.7147], ["O", 0.8252, 0.6721, 0.592], ["Al", 0.8818, 0.1565, 0.7805], ["Ca", 0.1613, 0.3589, 0.7346], ["O", 0.007, 0.5975, 0.8701], ["O", 0.706, 0.0694, 0.6935], ["Ca", 0.3359, 0.8441, 0.6185], ["O", 0.0779, 0.7511, 0.7592], ["Al", 0.8904, 0.396, 0.7519], ["O", 0.3102, 0.66, 0.9643], ["Al", 0.6578, 0.1616, 0.7149], ["O", 0.7784, 0.1987, 0.6378], ["Ca", 0.042, 0.6887, 0.8306], ["Al", 0.7883, 0.6844, 0.817], ["O", 0.0322, 0.9733, 0.6943], ["O", 0.959, 0.1492, 0.7488], ["O", 0.1667, 0.6664, 0.9165], ["Ca", 0.3117, 0.2756, 0.6204], ["Ca", 0.8168, 0.3662, 0.674], ["O", 0.805, 0.5377, 0.8256], ["Al", 0.8336, 0.3453, 0.6112], ["O", 0.4855, 0.488, 0.5927], ["O", 0.5336, 0.0241, 0.9632], ["O", 0.8266, 0.9926, 0.871], ["O", 0.6281, 0.6799, 0.8225], ["Al", 0.7502, 0.069, 0.6611], ["O", 0.6698, 0.858, 0.9624], ["Al", 0.5352, 0.5125, 0.8986], ["Ca", 0.816, 0.7842, 0.8765], ["Ca", 0.1662, 0.6598, 0.7177], ["O", 0.1248, 0.0829, 0.6363], ["O", 0.3657, 0.1729, 0.5899], ["O", 0.6105, 0.7902, 0.5894], ["Ca", 0.2457, 0.5503, 0.8795], ["O", 0.2773, 0.3391, 0.7708], ["Ca", 0.9431, 0.7355, 0.6883], ["Al", 0.1367, 0.5399, 0.6667], ["O", 0.3336, 0.1573, 0.9599], ["Al", 0.6775, 0.0162, 0.9519], ["O", 0.0077, 0.4834, 0.5931], ["O", 0.6736, 0.3236, 0.5921], ["Al", 0.1675, 0.6645, 0.9513], ["O", 0.5895, 0.2402, 0.6925], ["O", 0.1685, 0.815, 0.9638], ["O", 0.5049, 0.2703, 0.7654], ["Al", 0.2062, 0.0271, 0.7037], ["O", 0.7606, 0.9945, 0.7938], ["O", 0.9949, 0.9986, 0.9632], ["Ca", 0.6824, 0.5108, 0.6186], ["O", 0.8306, 0.2824, 0.7791], ["O", 0.5982, 0.524, 0.8658], ["O", 0.7057, 0.3467, 0.9641], ["Al", 0.0064, 0.0059, 0.6615], ["Al", 0.9936, 0.1538, 0.9524], ["O", 0.2768, 0.1033, 0.795], ["O", 0.328, 0.6369, 0.5974], ["Al", 0.7012, 0.7825, 0.654], ["Ca", 0.1062, 0.0907, 0.7718], ["O", 0.0059, 0.5209, 0.9637], ["Ca", 0.1963, 0.424, 0.8061], ["O", 0.6606, 0.9096, 0.6445], ["O", 0.5569, 0.6318, 0.6386], ["O", 0.8371, 0.6402, 0.9652], ["Ca", 0.6338, 0.7829, 0.7834], ["O", 0.4252, 0.9964, 0.6572], ["O", 0.5107, 0.0267, 0.5937], ["O", 0.9209, 0.8183, 0.836], ["O", 0.5007, 0.2523, 0.6359], ["O", 0.2009, 0.4905, 0.6948], ["Al", 0.4604, 0.1644, 0.667], ["Al", 0.0134, 0.6556, 0.9028], ["Ca", 0.7, 0.0018, 0.6046], ["Ca", 0.1526, 0.9644, 0.9388], ["O", 0.49, 0.5199, 0.963], ["O", 0.6838, 0.7582, 0.688], ["O", 0.945, 0.0101, 0.5915], ["Ca", 0.0025, 0.8618, 0.6102], ["Al", 0.6537, 0.6865, 0.7202], ["O", 0.4074, 0.7927, 0.7027], ["Ca", 0.5365, 0.2069, 0.9381], ["O", 0.8249, 0.7193, 0.7281]]}, "definitions": "The barrier for holes is the channel's valence edge less the insulator's, and that for electrons is the insulator's conduction edge less the channel's. By our own rule, the glass's valence edge passes over one filled level for every 20 anions, which in oxides usually puts it 0.2 to 0.7 eV under the highest, and with nitrogen can put it further. Its conduction edge passes over up to as many empty levels that are spread over fewer than ten atoms.", "run_times": ["r²SCAN and HSE06 on the channel's crystal (4 atoms): 11 s on 16 vCPUs (Intel Xeon).", "melt, quench and vibrations of the glass with PET-MAD, 6 runs (117 atoms): 2,950 to 3,845 s each on 4 vCPUs (AMD EPYC).", "r²SCAN relaxation of the glass in the DFT code, 6 runs (117 atoms): 93 to 807 s each on 16 vCPUs (AMD EPYC, Intel Xeon).", "levels of the glass in the DFT code, once with HSE06 and twice with dielectric-dependent PBE0, 6 runs (117 atoms): 237 to 385 s each on 16 vCPUs (AMD EPYC, Intel Xeon).", "melt and quench of the insulator on the channel with PET-MAD, 10 runs (303 atoms): 1,383 to 2,163 s each on 16 vCPUs (AMD EPYC, Intel Xeon).", "r²SCAN relaxation of the stack in the DFT code, 10 runs (393 atoms): 383 to 1,047 s each on 16 vCPUs (AMD EPYC, Intel Xeon)."]}